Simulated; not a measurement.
{"material": "amorphous Ti₀.₈Al₀.₂O₁.₃₈N₀.₃₅ on GaN", "family": "amorphous insulators on GaN and silicon carbide", "design": {"channel": "GaN", "host": "Ti", "guest": "Al", "share": 0.2, "nitrogen": 0.2}, "what": "one cell of amorphous Ti₀.₈Al₀.₂O₁.₃₈N₀.₃₅", "formula": "Al8Ti32N14O55", "method": "Quenched from the melt with the learned potential PET-MAD, which also gave the vibrations, and relaxed with its cell in r²SCAN (our DFT code). The gap with vibrations is from one snapshot, so its difference from the gap at rest is noisy. A gap is at Γ. It passes over one filled level for every 20 anions, and up to as many empty ones that are spread over fewer than ten atoms. The optical permittivity is from r²SCAN in VASP.", "check_against_measurements": {"summary": "Barriers for holes were compared with 18 photoemission values from three groups, mostly of simple oxides on GaN. A change of insulator within one group's values was 0.63 eV off, against 1.03 eV for predicting no change, but among the metal oxides alone it was hardly better than predicting no change. Barriers for electrons failed the same check (1.6 eV off, no better than no change), and oxynitrides, the interface's own dipole and the other properties are unchecked.", "properties": {"barrier for holes": {"bar": "missed, with an error in a change of 0.63 eV, where 0.5 was allowed and predicting no change gives 1.03", "least_change_taken_as_resolved": "0.65 eV"}}, "failed": {"barrier for electrons": "an error in a change of 1.63 eV, against a bar of 0.50 and 1.60 for predicting no change"}}, "known_limit": "Against 12 measured cases on GaN and SiC, ten of this method's conduction edges were within about 0.8 eV, as often high as low. MgO's was about 3 eV too low, and that of an oxide of Al and Ti 1.5 eV too high. So a change in the barrier for electrons between insulators was no better than predicting none.", "caveats": ["By our own rule, a cell is partly crystallised if its cations' strongest Bragg peak is over half a perfect crystal's. Glassy ones have 0.15 to 0.4 of it, and some lie between.", "The hybrid's gaps of these glasses can miss those of real films by about 2 eV either way. Silica's is 9.9 eV against a measured 8.9 (Afanas'ev and Stesmans, 2000), and MgO's barriers on GaN are 2.3 eV for holes and 0.1 for electrons, against a measured 1.2 and 2.8 (Supardan and colleagues, 2019)."], "quench_ps": 13.8, "partly_crystallised": false, "gap_ev": {"r2scan": 2.732, "hse06": 3.718, "dielectric_dependent_pbe0": 4.107, "dielectric_dependent_pbe0_with_vibrations": 3.901}, "cations": {"Al": {"anions_around": 4.625, "median_bond_angstrom": 1.851}, "Ti": {"anions_around": 5.156, "median_bond_angstrom": 1.92}}, "largest_force_left_ev_angstrom": 0.034, "structure_from_learned_potential": {"lattice_angstrom": [[11.204, 0.0, 0.0], [0.0, 11.204, 0.0], [0.0, 0.0, 11.204]], "sites_fractional": [["Al", 0.0476, 0.0535, 0.1658], ["O", 0.9944, 0.8269, 0.3437], ["Ti", 0.5233, 0.9498, 0.3359], ["O", 0.3825, 0.8315, 0.3206], ["O", 0.2634, 0.0009, 0.9586], ["O", 0.1467, 0.399, 0.7584], ["O", 0.088, 0.8299, 0.8402], ["O", 0.783, 0.2365, 0.4089], ["O", 0.4135, 0.8346, 0.0615], ["Al", 0.1712, 0.2474, 0.7179], ["O", 0.6215, 0.8737, 0.6414], ["O", 0.5707, 0.6927, 0.9022], ["O", 0.8778, 0.2541, 0.6555], ["O", 0.6724, 0.9385, 0.257], ["Ti", 0.9704, 0.5918, 0.0297], ["Ti", 0.564, 0.7946, 0.0311], ["O", 0.8504, 0.7572, 0.788], ["O", 0.2904, 0.1617, 0.7809], ["Ti", 0.6064, 0.1117, 0.9014], ["Ti", 0.7632, 0.646, 0.2263], ["Ti", 0.6411, 0.2402, 0.4915], ["O", 0.3193, 0.1728, 0.3958], ["O", 0.9487, 0.3274, 0.1998], ["O", 0.8241, 0.5943, 0.9619], ["O", 0.9366, 0.594, 0.1957], ["O", 0.0205, 0.8135, 0.6201], ["O", 0.6332, 0.7066, 0.1498], ["Ti", 0.4295, 0.0057, 0.0578], ["O", 0.104, 0.1788, 0.0815], ["Ti", 0.5501, 0.0359, 0.6255], ["O", 0.0133, 0.9917, 0.0024], ["O", 0.1774, 0.4422, 0.2556], ["N", 0.0683, 0.1991, 0.8413], ["O", 0.5625, 0.8036, 0.4397], ["Ti", 0.1289, 0.8887, 0.9942], ["Ti", 0.1122, 0.2953, 0.2048], ["Ti", 0.2592, 0.571, 0.2101], ["O", 0.0131, 0.072, 0.5244], ["O", 0.8695, 0.2947, 0.8798], ["O", 0.0606, 0.7367, 0.0542], ["O", 0.6762, 0.377, 0.5827], ["Ti", 0.7696, 0.3374, 0.7514], ["O", 0.4989, 0.3563, 0.1829], ["Ti", 0.8611, 0.2105, 0.2694], ["Ti", 0.8048, 0.6057, 0.7987], ["N", 0.4437, 0.0458, 0.217], ["N", 0.0776, 0.1667, 0.3081], ["O", 0.668, 0.4969, 0.7751], ["N", 0.3418, 0.8199, 0.7645], ["Ti", 0.714, 0.799, 0.5238], ["Al", 0.0154, 0.7385, 0.2121], ["N", 0.4788, 0.1671, 0.9924], ["Ti", 0.83, 0.8906, 0.3043], ["Ti", 0.5409, 0.4589, 0.305], ["Al", 0.9166, 0.1321, 0.8789], ["N", 0.8869, 0.0397, 0.2169], ["O", 0.3046, 0.2535, 0.1757], ["Ti", 0.4241, 0.2094, 0.2693], ["Ti", 0.2222, 0.4712, 0.9128], ["O", 0.7846, 0.0928, 0.9683], ["Ti", 0.8666, 0.0971, 0.6134], ["N", 0.0568, 0.4728, 0.9651], ["O", 0.409, 0.5801, 0.2866], ["Ti", 0.1877, 0.7927, 0.7049], ["Ti", 0.3206, 0.5722, 0.6454], ["N", 0.5985, 0.9648, 0.0196], ["N", 0.3455, 0.7069, 0.5386], ["O", 0.3512, 0.538, 0.8151], ["Ti", 0.4246, 0.3187, 0.0323], ["Ti", 0.3748, 0.2787, 0.5218], ["O", 0.4884, 0.2072, 0.6068], ["O", 0.1857, 0.9646, 0.6738], ["Al", 0.2298, 0.859, 0.2965], ["O", 0.7644, 0.7269, 0.3652], ["O", 0.2017, 0.2303, 0.566], ["O", 0.1732, 0.9494, 0.4166], ["Ti", 0.6242, 0.5369, 0.5914], ["Al", 0.4417, 0.6978, 0.4008], ["Ti", 0.4481, 0.801, 0.6349], ["Al", 0.9515, 0.8688, 0.7584], ["Ti", 0.5175, 0.5522, 0.8482], ["Ti", 0.009, 0.9052, 0.4899], ["O", 0.1535, 0.9309, 0.1731], ["O", 0.8997, 0.4817, 0.7564], ["N", 0.2722, 0.324, 0.9577], ["O", 0.6923, 0.5002, 0.2669], ["Ti", 0.325, 0.9971, 0.7416], ["O", 0.5019, 0.6145, 0.6774], ["N", 0.8328, 0.9183, 0.4865], ["Ti", 0.1595, 0.1168, 0.442], ["N", 0.8971, 0.0215, 0.7541], ["N", 0.5073, 0.3167, 0.402], ["O", 0.7005, 0.1162, 0.596], ["O", 0.6573, 0.2401, 0.8099], ["Al", 0.004, 0.3776, 0.8379], ["O", 0.3443, 0.432, 0.5671], ["O", 0.5596, 0.0697, 0.4324], ["O", 0.1749, 0.6304, 0.6879], ["O", 0.5119, 0.4353, 0.957], ["Ti", 0.2004, 0.1691, 0.9374], ["O", 0.5136, 0.0366, 0.788], ["O", 0.8597, 0.7972, 0.1708], ["Ti", 0.7356, 0.0459, 0.1196], ["O", 0.5507, 0.5686, 0.4508], ["O", 0.7407, 0.6498, 0.6028], ["O", 0.7185, 0.1905, 0.182], ["O", 0.1737, 0.7093, 0.2613], ["O", 0.2786, 0.5577, 0.0545], ["N", 0.4073, 0.9625, 0.5946]]}, "structure_after_r2scan": {"lattice_angstrom": [[10.922, -0.164, -0.051], [-0.164, 10.926, -0.01], [-0.051, -0.01, 11.667]], "sites_fractional": [["Al", 0.0275, 0.0418, 0.1324], ["O", 0.9995, 0.8296, 0.3515], ["Ti", 0.5216, 0.9612, 0.3313], ["O", 0.3815, 0.8377, 0.3264], ["O", 0.2557, 0.9952, 0.9777], ["O", 0.1514, 0.3934, 0.771], ["O", 0.0806, 0.833, 0.8253], ["O", 0.7871, 0.2577, 0.3968], ["O", 0.3983, 0.8233, 0.0738], ["Al", 0.1721, 0.242, 0.723], ["O", 0.6328, 0.88, 0.6425], ["O", 0.573, 0.6894, 0.9112], ["O", 0.8793, 0.2482, 0.6508], ["O", 0.6733, 0.9482, 0.2602], ["Ti", 0.9538, 0.4908, 0.0877], ["Ti", 0.5529, 0.7872, 0.0396], ["O", 0.8431, 0.7317, 0.8183], ["O", 0.2852, 0.1459, 0.7846], ["Ti", 0.604, 0.0969, 0.9116], ["Ti", 0.7705, 0.6578, 0.2268], ["Ti", 0.6463, 0.2477, 0.4813], ["O", 0.3146, 0.1936, 0.3957], ["O", 0.9408, 0.3417, 0.1656], ["O", 0.8195, 0.5409, 0.0058], ["O", 0.9424, 0.6071, 0.2079], ["O", 0.9972, 0.7995, 0.6187], ["O", 0.6323, 0.7076, 0.1525], ["Ti", 0.4162, 0.9996, 0.0654], ["O", 0.1044, 0.1742, 0.0836], ["Ti", 0.5695, 0.0514, 0.6606], ["O", 0.9948, 0.9873, 0.9872], ["O", 0.158, 0.4684, 0.2184], ["N", 0.0653, 0.1876, 0.8425], ["O", 0.5615, 0.8232, 0.4424], ["Ti", 0.117, 0.8728, 0.9791], ["Ti", 0.1373, 0.297, 0.1964], ["Ti", 0.266, 0.5902, 0.1928], ["O", 0.0163, 0.0787, 0.525], ["O", 0.8617, 0.274, 0.8736], ["O", 0.0719, 0.7368, 0.0478], ["O", 0.6835, 0.3818, 0.5855], ["Ti", 0.7707, 0.3217, 0.7451], ["O", 0.5083, 0.3556, 0.1924], ["Ti", 0.8689, 0.228, 0.2657], ["Ti", 0.8116, 0.5762, 0.8514], ["N", 0.418, 0.0422, 0.2186], ["N", 0.0654, 0.2184, 0.3199], ["O", 0.6723, 0.4911, 0.782], ["N", 0.3335, 0.8239, 0.7475], ["Ti", 0.7175, 0.8083, 0.5177], ["Al", 0.0262, 0.7566, 0.1989], ["N", 0.4802, 0.1639, 0.9998], ["Ti", 0.8406, 0.9003, 0.312], ["Ti", 0.545, 0.472, 0.3088], ["Al", 0.9118, 0.1063, 0.8793], ["N", 0.8893, 0.0554, 0.2188], ["O", 0.3052, 0.2666, 0.1869], ["Ti", 0.4368, 0.214, 0.2832], ["Ti", 0.2278, 0.4679, 0.9192], ["O", 0.7765, 0.085, 0.9732], ["Ti", 0.8666, 0.0852, 0.6093], ["N", 0.0624, 0.4585, 0.9733], ["O", 0.4094, 0.5872, 0.2876], ["Ti", 0.1712, 0.7819, 0.6939], ["Ti", 0.3251, 0.5763, 0.6482], ["N", 0.5905, 0.9572, 0.0303], ["N", 0.3522, 0.7082, 0.5388], ["O", 0.352, 0.5408, 0.8128], ["Ti", 0.4318, 0.3186, 0.043], ["Ti", 0.3798, 0.2834, 0.5245], ["O", 0.4966, 0.21, 0.603], ["O", 0.1773, 0.9434, 0.6233], ["Al", 0.2333, 0.8813, 0.2844], ["O", 0.7615, 0.7435, 0.3602], ["O", 0.2099, 0.2271, 0.5771], ["O", 0.1753, 0.9768, 0.3967], ["Ti", 0.6306, 0.5441, 0.59], ["Al", 0.441, 0.7047, 0.4032], ["Ti", 0.4575, 0.8065, 0.6309], ["Al", 0.9304, 0.847, 0.7539], ["Ti", 0.5201, 0.5498, 0.8479], ["Ti", 0.0275, 0.9046, 0.4955], ["O", 0.1268, 0.925, 0.1704], ["O", 0.903, 0.4684, 0.7748], ["N", 0.277, 0.3158, 0.9655], ["O", 0.7024, 0.5082, 0.2748], ["Ti", 0.314, 0.9936, 0.7087], ["O", 0.5115, 0.6223, 0.6814], ["N", 0.843, 0.9306, 0.4838], ["Ti", 0.1504, 0.1407, 0.4371], ["N", 0.8809, 0.0062, 0.7476], ["N", 0.5091, 0.3351, 0.4075], ["O", 0.6996, 0.1082, 0.5661], ["O", 0.6586, 0.1962, 0.7813], ["Al", 0.0063, 0.3613, 0.8476], ["O", 0.3528, 0.4367, 0.5742], ["O", 0.5518, 0.1128, 0.3886], ["O", 0.1678, 0.6192, 0.6763], ["O", 0.5158, 0.4323, 0.9579], ["Ti", 0.2005, 0.1604, 0.9381], ["O", 0.5078, 0.0136, 0.8054], ["O", 0.8686, 0.8138, 0.1742], ["Ti", 0.733, 0.0508, 0.1279], ["O", 0.5543, 0.5794, 0.4534], ["O", 0.749, 0.6598, 0.5862], ["O", 0.7174, 0.1995, 0.1806], ["O", 0.1824, 0.723, 0.2516], ["O", 0.2984, 0.5628, 0.0452], ["N", 0.4269, 0.9795, 0.5941]]}, "run_times": ["r²SCAN and HSE06 on the channel's crystal in our DFT code (4 atoms): 11 s on 16 vCPUs (Intel Xeon).", "melt, quench and vibrations of the glass with PET-MAD, 6 runs (109 atoms): 1,982 to 2,164 s each on 4 vCPUs (AMD EPYC).", "r²SCAN relaxation of the glass in our DFT code, 6 runs (109 atoms): 242 to 637 s each on 16 vCPUs (AMD EPYC).", "levels of the glass in our DFT code, once with HSE06 and twice with dielectric-dependent PBE0, 6 runs (109 atoms): 271 to 1,607 s each on 16 vCPUs (AMD EPYC, Intel Xeon).", "melt and quench of the insulator on the channel with PET-MAD, 10 runs (299 atoms): 1,176 to 2,366 s each on 16 vCPUs (AMD EPYC).", "r²SCAN relaxation of the stack in our DFT code, 10 runs (389 atoms): 447 to 1,039 s each on 16 vCPUs (AMD EPYC, Intel Xeon)."]}